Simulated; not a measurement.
{"formula": "CeMo2O8", "space_group": "P-3m1", "property": "one free layer's structure and bands, and the energy to peel it off the crystal", "method": {"name": "r²SCAN+rVV10, with HSE06 for the gap that is marked so", "program": "dft", "known_error": "In our tests its exfoliation energies lay within the wide scatter of measurements for three crystals and 35% under the one measurement for a fourth, the gaps of 11 monolayers were on average a fifth narrower than tunnelling spectra give on a substrate (which itself narrows them), and the ionisation energies of three dichalcogenides were within 0.15 eV of the usual values on a substrate, so that with the narrow gaps their affinities came out 0.4 to 0.6 eV too large, while wide-gap BN's ionisation energy was 1.5 eV too small. Those tests were all without HSE06."}, "notes": ["Energies are for each Å² that the layer has in the crystal.", "The layer's values leave out spin–orbit coupling.", "The layer was relaxed with about 14 Å of vacuum between its images, keeping its symmetry, and wasn't tested for distortions or unstable vibrations. Its cell is converged to about 0.3% by its stress, with any steps made between relaxations in fixed cells.", "The space group and the ground state are the bulk crystal's, as are the sizes of the errors in the later notes, though their warnings about the method hold for the layer too.", "The remaining notes are on the crystal's structure and ground state.", "The gap in r²SCAN+rVV10 is typically 20 to 30% too narrow, by our tests."], "caution": "Some of these results are doubtful; see the notes after them.", "values": {"exfoliation_energy_meV_per_Å2": 29.3, "exfoliation_energy_meV_per_atom": 91, "layer_band_gap_eV": 2.35, "layer_gap_is_direct": null, "layer_least_direct_gap_eV": 2.36, "layer_least_direct_gap_at": "M", "layer_band_gap_hse06_eV": 3.81, "layer_ionisation_energy_eV": 9.15, "layer_electron_affinity_eV": 6.8, "layer_magnetic_order": "none", "layer_thickness_between_outermost_nuclei_Å": 7.01, "layer_strain_when_freed_percent": -1.8, "layer_spacing_in_the_crystal_Å": 4.84, "shortest_contact_between_layers_Å": 3.14}, "structure": {"free_layer": {"layer_group_in_its_standard_setting": "p-3m1", "cell": {"a": 6.163, "b": 6.163, "gamma": 120.0}, "columns": ["element", "x", "y", "height_Å"], "atoms": [["Ce", 0.0, 0.0, 0.0], ["Mo", 0.3333, 0.6667, -1.827], ["Mo", 0.6667, 0.3333, 1.827], ["O", 0.3333, 0.6667, -3.507], ["O", 0.1743, 0.3487, -1.235], ["O", 0.1743, 0.8257, -1.235], ["O", 0.6513, 0.8257, -1.235], ["O", 0.3487, 0.1743, 1.235], ["O", 0.8257, 0.1743, 1.235], ["O", 0.8257, 0.6513, 1.235], ["O", 0.6667, 0.3333, 3.507]], "relaxed_in": "r²SCAN+rVV10"}, "bulk_crystal": {"cell": {"a": 6.279, "c": 4.84}, "sites": [["Ce", "1a", 0, 0, 0], ["Mo", "2d", "1/3", "2/3", 0.3449], ["O", "2d", "1/3", "2/3", 0.6972], ["O", "6i", 0.1754, 0.8246, 0.2415]], "relaxed_in": "r²SCAN+rVV10", "starting_structure": "a calculated one from the Alexandria database"}}, "ground_state": {"method": "r²SCAN+rVV10", "program": "dft", "energy_above_hull_meV_per_atom": 52, "magnetic_order": "none"}, "notes_on_the_results": {"notes": ["The layer's gap comes out indirect, with its valence top at M and its conduction bottom at Γ, but by under 0.1 eV, too little for the method to settle.", "In HSE06, by the DFT code, at the same positions and without spin–orbit coupling, the layer's gap is 3.81 eV, direct or nearly so. The crystal's gap in HSE06 is 3.66 eV.", "The shortest contact between the crystal's layers is Mo–O, which may be partly a chemical bond, unlike those in the van der Waals crystals of our tests.", "The longer bonds between the layers would make the crystal count as three-dimensional if all were about 0.1 Å shorter, so calling it layered says little about how firmly the layers hold.", "The remaining notes are on the crystal's structure and ground state.", "The crystal's relaxation moved far from the starting structure."]}, "run_times": {"this_property": ["r²SCAN+rVV10 single point, 4 runs (11 atoms): from 10 s (96 k-points) to 15 s (16 k-points, cell with vacuum) on 4 vCPUs (Intel Xeon), summing to 47 s.", "r²SCAN+rVV10 relaxation in a fixed cell, 3 runs (11 atoms, 16 k-points, cell with vacuum): from 27 s (7 steps) to 31 s (6 steps) on 4 vCPUs (Intel Xeon), summing to 86 s.", "r²SCAN+rVV10 single point with band energies, 2 runs (11 atoms, 16 k-points, cell with vacuum): 12 s (bands at 26 k-points) and 15 s (bands at 50 k-points) on 16 vCPUs (Intel Xeon).", "HSE06 single point with band energies (11 atoms, 36 k-points, bands at 1 k-point, cell with vacuum): 83 s on 32 vCPUs (Intel Xeon).", "HSE06 single point with band energies (11 atoms, 80 k-points, bands at 5 k-points): 61 s on 16 vCPUs (Intel Xeon).", "Together these used 77 vCPU-minutes."]}}